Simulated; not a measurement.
{"film": "RhSi", "face": "MnP-type RhSi(011)", "precursor": "RhCp(CO)2", "co_reactants": ["SiH4"], "abbreviations": {"CpH": "cyclopentadiene, C5H6", "Cp": "cyclopentadienyl, C5H5"}, "about": "A calculated cycle of thermal atomic layer deposition (ALD), in growth on one face of the film itself, so it says nothing of nucleation on another material. Its values are calculated, and use a measurement only where they say so. The precursor and the process may never have been tried, and volatility wasn't calculated. * marks an adsorbed species, (g) a gas and (s) a solid. Formulas show which atoms are joined, and no multiple bonds.", "caveat": "In rev-vdW-DF2's tests of this slab with Cl, CO and an adatom, a finer k-mesh than the energies' moved an energy of adsorption by up to 0.02 eV (1.2%), and more held layers by 0.05 eV (3.8%), where the percentages are of those energies' mean size. The film is taken to be this form of the crystal, though it may grow in another, or be amorphous.", "series": ["Thermal ALD on MnP-type RhSi(011) with SiH4, in which the metal's precursor changes", "Thermal ALD on MnP-type RhSi(011) from RhCp(CO)2, in which the co-reactant changes", "Thermal ALD from RhCp(CO)2 and SiH4, in which the film or its face changes"], "conditions": "RhCp(CO)2 at 10 Pa for 2 s, then SiH4 at 100 Pa for 10 s, each followed by 5 s in vacuum.", "method": {"slab": "The slab was cut from the crystal at rev-vdW-DF2's lattice (a = 5.570, b = 3.107, c = 6.393 Å), and is 7.0 Å thick, with its lowest 50% of atoms held and Si outermost. In rev-vdW-DF2 it had the lowest surface energy of 38 endings of 9 low-index faces that aren't polar, each in its smallest cell, at chemical potentials midway between those of the film's equilibria with its two neighbouring solids.", "dft": "Plane-wave PAW DFT in our DFT code. Each adsorbed fragment and each step was calculated alone on a slab about 11 to 14 Å wide. Learned potentials proposed poses and paths, and rev-vdW-DF2 gave the structures and the adsorbates' harmonic vibrations. r²SCAN+rVV10, optB88-vdW and RPBE are single points on those. optB88-vdW is close kin to rev-vdW-DF2, so their agreement shows little. RPBE has no dispersion, and can leave a molecule unbound on those structures, which acts as a false barrier to its landing, so its kinetics means little for bulky precursors.", "network": "The steps were listed by rule: the loss of each ligand, the scissions of small fragments, chosen transfers of H and of ligands, and the ways to volatile products. A step outside that list may be faster. A metal complex or silane that any of our cycles doses is taken only in the pose in which it lands, even where a step makes it on the face. Some have a form that is lower by 0.2 to about 2 eV, so such a step can be far too slow. A larger ligand breaks down only by the one or two routes that a rough search with the learned potential PET-MAD found easiest, and takes H in one order. That choice matters: for one Ru precursor, adding other cycles' carbon fragments cut the growth 7 to 600 times, and the precursor's own deposition thousands of times.", "rates": "Harmonic transition-state theory, on the adsorbates' own modes less a saddle's lowest, with those under 50 cm⁻¹ raised to that, and ideal gases with their full entropy. There's no tunnelling, and equivalent paths count once. Diffusion and a molecule's landing in its adsorbed state are assumed to have no barrier. An atom joins or leaves a solid, with no barrier, as a bare adatom. On a flat face a lone one usually lies well above the solid, so the last ligand may leave more easily at a real step or island. A metal atom can also do so with one of the face's O, as at a kink, and in a further run with one halogen. Either can give etching, which may or may not be real. Where DFT's layers of a compound film's own elements, or of Al or Zn, gather into islands, atoms also pass straight between those and the solids, which can speed etching as well as growth, though a step's values are a lone adatom's. Other atoms first have to leave theirs.", "simulation": "Our own mean-field rate equations, with 15 sites a nm² and nothing fitted to measurements, ran from the clean face for up to 100 cycles. Residues can go on building up for thousands, so even a growth that isn't marked as still changing may later fall, or stop. By-products never return, one with a metal, Si or B but no C or H leaves no faster than its vapour pressure in that functional allows (where it isn't also a reactant, and the calculated solids and 100 Pa of O2 can make it up; RPBE's is often many powers of ten above the others', and can give false etching), and the face keeps its structure. In a cycle, residues stay on top and block the face, and a solid that their chemical potentials favour is only noted. The precursor was also run by itself, on the steps that all its cycles on this face share, and once more with its metal's carbides, nitrides, oxides and phosphides free to grow and one atomic layer of the film within reach. Any carbon of its own can also become graphite, with no barrier, in a third such run, and in no other. In those three its own O, and its N except on a nitride, are crowded as its other fragments are. No other solid has a surface of its own, so the model can miss the growth of an oxide that ends a real window. The cycles ended sooner only where they repeated exactly, or were very slow to integrate. Any others are marked as still changing if their deposit varied by over 5% plus 0.005 atoms a nm² in the last 30, unless they swing. A swing's mean can depend on the time steps. The metal and each calculated compound of the film's two elements can grow, with no barrier to nucleation or to mixing, though a bare metal atom reaches a compound only through its pure solid, and one atomic layer of the earlier film can react in each cycle, or in the whole of a reactant's run by itself. Many windows rest on that depth. Si or B that nothing takes up stays adsorbed, so its dose limits itself by assumption. Bare foreign adatoms that are under 1e-20 a site name no solid, unless the face also holds islands of them, or bare carbon chains.", "crowding": "A fragment's binding weakens as in DFT's layers of it, or of one with the same two or more atoms other than H, and steeply beyond the densest, which a small cell can make too sharp for a large ligand. Any other, and NH3, is raised by the layer's spreading pressure times its van der Waals footprint, and if it's volatile by at most its binding. Any attraction in DFT's layers is left out, unless single atoms gather into islands. A gas with a calculated vapour pressure counts as volatile above 1e-4 Pa, a sharp switch that can itself start or stop the growth. Only this cycle's own layers lend their curves, so another cycle on this face may crowd the same fragment differently. A molecule that may lie on top of the layer takes almost no room, so one that evaporates slowly can pile up past a layer. A metal complex's saddle is raised as its reactants are, and any other by the mean of its two sides. There are no hydrogen bonds between unlike species, so NH3 and H2O are hindered too much. In 5678 of our rev-vdW-DF2 calculations of a fragment or a saddle in a layer of another, made after this rule was chosen, the mean rise was 0.52 eV, and 0.80 eV by this rule, whose mean error was 0.50 eV (77% of the rises' mean size). 40% of those layers were of O, CO, Cl or F, and 75% on pure metals. A full layer can jam, since a step's products need their whole size in it, which can give a false lack of growth. Growth can be very sensitive to those sizes: making one residue 7% smaller cut one cycle's a hundredfold, and giving fragments that differ only in H their own sizes, in place of one, moved some onsets by over 200 K, in several functionals alike. The model also assumes that H crowds only H, that bare metal atoms crowd only each other, that a co-reactant's own O, N, halogen, Si, B, Al or Zn species crowd only each other (but for O beside a halide or oxide precursor), and that all the rest crowd each other. In DFT's layers those groups do crowd each other. The assumption stands in for a real layer's defects and for reactions on top of it, so the groups' amounts can add up to more than a real face holds. One further run has a single group. Where a layer was calculated in two cells, and its lone fragment binds more strongly in the wider one than in the narrower, that gain is left out, as is any smaller repulsion."}, "checks_against_measurements": ["This model missed our pass mark against published processes (70% of each outcome right, and temperatures within 50 K, better than guessing their median and 75% in order). So did an earlier version, whose cases guided its changes. It ran at its own doses, on flat faces, and is fitted to no case, but wasn't built blind to any. Growth counted, self-limited or not, at any temperature that the paper tried, unless one foreign solid stayed favoured. The figures are rev-vdW-DF2's. Its new cases are too few for a pass. Of 6 processes that grew the metal, it grew it in 3, but all of those are just old cases with one more dose. In 6 that grew an oxide or a nitride, it grew no metal, but nothing else either. For 7 precursors, its temperatures of decomposition were a mean 219 K from the published ones (42% of the absolute temperature; +162 K with its sign), or 120 K (23%; +40 K) if their carbon can become graphite, against 85 K for guessing their median. Many of the published ones are only upper bounds, and one is disputed. On the old cases, which are no test of the changes, it grew the metal in 19 of the 24 that did (RPBE in 4, and rev-vdW-DF2 in 2 if every adsorbate crowds every other), and wrongly in 3 of the 11 that didn't. It was off by 78 K (16%; +58 K) in 18 lowest reported temperatures of growth, against 47 K for guessing, and by 267 K (50%; +255 K) in 8 of decomposition, or 126 K (24%; +37 K) with graphite, against 86 K. Temperatures outside 50 to 650 °C count as those ends, and without graphite 9 of the 15 precursors didn't decompose below 650 °C. Most of the processes that grew the metal burn the ligands of Ru, Rh or Ir, and none confirms the model's growth from a chloride, or of a silicide or an aluminide.", "Against the tabulated enthalpies of 26 whole reactions of 12 precursors (halides, carbonyls and RuO₄), for each molecule of precursor, the mean absolute error was 1.57 eV (47% of the mean size) in rev-vdW-DF2, 1.59 (47%) in r²SCAN+rVV10, 1.94 (57%) in optB88-vdW and 1.76 (52%) in RPBE. Every one was too far uphill in every method, so the methods' spread doesn't show this error. VASP repeated three of them in all but RPBE, and was a further 0.05 to 0.36 eV uphill (2% to 13% of the error). In rev-vdW-DF2, 93 differences between them of over 0.3 eV (5.1 on average) were 15% off, and 95% had the right sign. So rev-vdW-DF2 missed our pass mark (0.5 eV and 15%). For 3 that burn two precursors' ligands, the mean absolute error was 5.53 eV (8.9% of the mean size) in rev-vdW-DF2, 4.46 (7.1%) in r²SCAN+rVV10, 5.67 (9.1%) in optB88-vdW and 4.88 (7.8%) in RPBE. So rev-vdW-DF2 missed our pass mark (the same).", "Against 15 barriers of small molecules on Ru, Rh, Ir and NiAl, derived from measurements (three are those of functionals that match molecular beams, one of them RPBE), the mean absolute error was 0.41 eV (46% of the mean size) in rev-vdW-DF2, 0.50 (55%) in r²SCAN+rVV10, 0.35 (39%) in optB88-vdW and 0.16 (18%) in RPBE. On average rev-vdW-DF2 put the 7 from the gas 0.56 eV (77%) too low, the 5 splittings on the surface 0.29 eV (31%) too low and the 3 recombinations 0.28 eV (22%) too high. In rev-vdW-DF2, 29 differences between them of over 0.2 eV (0.87 on average) were 58% off, and 86% had the right sign. So rev-vdW-DF2 missed our pass mark (0.2 eV and 25%, with differences under 50% off and 85% right in sign). RPBE met it. Trends between faces are barely tested. No measured case had a halogen, a precursor or a large ligand, or was on Mo or a silicide.", "Against 9 binding energies of H, O and small molecules on Ru, Rh and Ir, derived from measurements, the mean absolute error was 0.33 eV (29% of the mean size) in rev-vdW-DF2, 0.49 (43%) in r²SCAN+rVV10, 0.33 (29%) in optB88-vdW and 0.29 (25%) in RPBE. In rev-vdW-DF2, all of them were too strong. RPBE's error is mostly that of NH₃ and two alkanes, which it binds too weakly or not at all. In rev-vdW-DF2, 7 differences between them of over 0.2 eV (0.61 on average) were 25% off, and 100% had the right sign. So rev-vdW-DF2 missed our pass mark (0.2 eV and 25%, with differences under 50% off and 85% right in sign). Trends between faces are barely tested. No measured case had a halogen, a precursor or a large ligand, or was on Mo or a compound."], "this_network": {"fragments": 63, "steps": {"with a saddle": 89, "with an estimated top": 3}, "layers": 16}, "how_steps_are_given": "Each functional's list is the reaction energy and the barrier (electronic, in eV), and log10 of the rate constant per second at 200, 300 and 400 °C. All are for the bare face, and count from reactants that lie apart, so crowding changes them. A rate is the constant times each reactant's coverage, and a landing's is for one site at its dose's pressure. The bonds and the prefactor are rev-vdW-DF2's, and the prefactor goes with the electronic barrier at 300 °C. The lists of fastest steps rank only scissions, chosen transfers and desorption, and not additions or most other reverse steps, which may be faster.", "cycle": {"simulation": "rev-vdW-DF2's at 400 °C", "outcome": "self-limited growth", "its last cycle's balance for each Rh atom, to two figures, without traces but with side reactions, which an endless supply of gas can make huge": "RhCp(CO)2(g) + 1.3 SiH4(g) → 0.33 Rh3Si4(s) + CpH(g) + 2 CO(g) + 2.2 H2(g)", "route": "One closed route along that cycle's net flows, for one unit of Rh3Si4. Others run beside it, so its net reaction needn't be the balance.", "net": {"reaction": "3 RhCp(CO)2(g) + 4 SiH4(g) → Rh3Si4(s) + 3 CpH(g) + 6 CO(g) + 13/2 H2(g)", "electronic energy, and free energy at 200, 300 and 400 °C with each gas at 1 bar, in eV": {"rev-vdW-DF2": [-1.6, -6.93, -7.96, -9.0], "r²SCAN+rVV10": [-1.5, -6.83, -7.86, -8.89], "optB88-vdW": [-1.23, -6.56, -7.59, -8.62], "RPBE": [-0.78, -6.11, -7.14, -8.18]}, "agreement": "The functionals agree on the sign at 300 °C, where they differ by up to 0.82 eV, or 11% of its mean size.", "by_other_methods": {"about": "Enthalpy at 298 K, partly from measurement. The gases and the solid's free atoms are in each method, in Gaussians, with rev-vdW-DF2's vibrations. The atoms condense by their elements' measured enthalpies of sublimation (CRC Handbook, 2000), and a compound forms from its elements in rev-vdW-DF2. It has no spin–orbit coupling, whose lowering of a heavy atom would put deposition further downhill. No rate or simulation uses it. Against the tabulated enthalpies of 12 reductions of gaseous halides and oxides by H₂, the mean absolute error was 0.46 eV (20% of the mean size) in ωB97M-V, 0.55 (23%) in ωB97M(2) and 0.35 (15%) in CCSD(T). So ωB97M-V missed our pass mark (0.5 eV and 15%). On the 26 reactions by which the slabs' methods were checked, the mean absolute error was 0.72 eV (21% of the mean size) in ωB97M-V, 0.85 (25%) in ωB97M(2) and 0.32 (9.4%) in CCSD(T). On the 3 that burn ligands, the mean absolute error was 1.68 eV (2.7% of the mean size) in ωB97M-V, 1.68 (2.7%) in ωB97M(2) and 0.32 (2.1%) in CCSD(T) (on the 1 that gave a value). No scored case had Rh or Ir.", "enthalpy_at_25_°C_eV": {"CCSD(T)": -3.83, "ωB97M-V": -4.69, "ωB97M(2)": -2.53}}}, "doses": [{"dose": "RhCp(CO)2", "sum": "3 RhCp(CO)2(g) + 3 Si* → 3 RhSi(s) + 3/2 CpH(g) + 3/2 cyclo[CCHCHCHCH]* + 6 CO(g)", "steps": [{"step": "RhCp(CO)2(g) → RhCp(CO)2*", "times": "3", "rev-vdW-DF2": [-1.97, 0.0, 3.7, 3.7, 3.7], "r²SCAN+rVV10": [-2.22, 0.0, 3.7, 3.7, 3.7], "optB88-vdW": [-2.02, 0.0, 3.7, 3.7, 3.7], "RPBE": [-0.45, 0.0, 2.6, 2.0, 1.5]}, {"step": "RhCp(CO)2* → RhCp(CO)* + CO*", "times": "3", "rev-vdW-DF2": [-0.68, 0.45, 8.7, 9.5, 10.1], "r²SCAN+rVV10": [-0.69, 0.48, 8.4, 9.3, 9.9], "optB88-vdW": [-0.59, 0.43, 9.0, 9.7, 10.2], "RPBE": [-0.66, 0.48, 8.4, 9.2, 9.8], "bonds_at_the_saddle": "Rh–C 2.80 Å", "log10_prefactor": 13.5}, {"step": "RhCp(CO)* → Rh(Cp)* + CO*", "times": "3", "rev-vdW-DF2": [-0.11, 0.05, 12.2, 12.3, 12.3], "r²SCAN+rVV10": [-0.08, 0.04, 12.3, 12.3, 12.4], "optB88-vdW": [-0.12, 0.03, 12.4, 12.4, 12.5], "RPBE": [-0.27, 0.0, 12.8, 12.7, 12.7], "bonds_at_the_saddle": "Rh–C 2.44 Å", "log10_prefactor": 12.7}, {"step": "Rh(Cp)* → Rh(cyclo[CCHCHCHCH])* + H*", "times": "3", "rev-vdW-DF2": [0.37, 1.66, -4.0, -1.1, 0.9], "r²SCAN+rVV10": [0.38, 1.82, -5.6, -2.5, -0.3], "optB88-vdW": [0.35, 1.7, -4.4, -1.5, 0.6], "RPBE": [0.83, 2.05, -8.1, -4.5, -2.0], "bonds_at_the_saddle": "C–H 1.75 Å", "log10_prefactor": 13.5}, {"step": "Rh(cyclo[CCHCHCHCH])* → Rh* + cyclo[CCHCHCHCH]*", "times": "3", "rev-vdW-DF2": [1.17, 1.65, -3.7, -0.7, 1.4], "r²SCAN+rVV10": [1.27, 1.78, -5.1, -1.9, 0.4], "optB88-vdW": [1.08, 1.58, -3.0, -0.2, 1.9], "RPBE": [1.17, 1.59, -3.1, -0.2, 1.8], "bonds_at_the_saddle": "Rh–C 2.51 Å", "log10_prefactor": 13.8}, {"step": "cyclo[CCHCHCHCH]* + H* → (Cp)*", "times": "3/2", "rev-vdW-DF2": [-0.29, 0.89, 4.0, 5.6, 6.7], "r²SCAN+rVV10": [-0.2, 1.11, 1.7, 3.7, 5.1], "optB88-vdW": [-0.28, 0.99, 3.0, 4.8, 6.0], "RPBE": [-0.39, 1.0, 2.9, 4.7, 5.9], "bonds_at_the_saddle": "C–H 1.78 Å", "log10_prefactor": 13.5}, {"step": "(Cp)* + H* → CpH*", "times": "3/2", "rev-vdW-DF2": [-0.48, 0.59, 6.4, 7.4, 8.1], "r²SCAN+rVV10": [-0.51, 0.64, 6.0, 7.0, 7.8], "optB88-vdW": [-0.42, 0.74, 4.9, 6.1, 7.0], "RPBE": [-0.36, 0.81, 4.1, 5.5, 6.4], "bonds_at_the_saddle": "C–H 1.64 Å", "log10_prefactor": 12.6}, {"step": "CpH* → CpH(g)", "times": "3/2", "rev-vdW-DF2": [1.77, 1.77, 0.4, 3.5, 5.7], "r²SCAN+rVV10": [2.01, 2.01, -2.1, 1.4, 3.9], "optB88-vdW": [1.75, 1.75, 0.6, 3.7, 5.8], "RPBE": [0.64, 0.64, 12.4, 13.1, 13.1], "log10_prefactor": 19.1}, {"step": "CO* → CO(g)", "times": "6", "rev-vdW-DF2": [1.28, 1.28, 3.1, 5.3, 6.8], "r²SCAN+rVV10": [1.32, 1.32, 2.7, 5.0, 6.5], "optB88-vdW": [1.23, 1.23, 3.6, 5.7, 7.2], "RPBE": [0.81, 0.81, 8.1, 9.4, 10.4], "log10_prefactor": 16.6}, {"step": "Rh* → Rh(s)", "times": "3", "reaction_energy_eV": {"rev-vdW-DF2": -0.7, "r²SCAN+rVV10": -0.77, "optB88-vdW": -0.65, "RPBE": -0.54}}, {"step": "3/4 Rh(s) + Si* → 1/4 Rh3Si4(s)", "times": "4", "reaction_energy_eV": {"rev-vdW-DF2": -0.84, "r²SCAN+rVV10": -1.01, "optB88-vdW": -0.78, "RPBE": -0.84}}, {"step": "Rh3Si4(s) → 3 RhSi(s) + Si*", "reaction_energy_eV": {"rev-vdW-DF2": -0.31, "r²SCAN+rVV10": -0.2, "optB88-vdW": -0.33, "RPBE": -0.3}}]}, {"dose": "SiH4", "sum": "3 RhSi(s) + 3/2 cyclo[CCHCHCHCH]* + 4 SiH4(g) → Rh3Si4(s) + 3/2 CpH(g) + 13/2 H2(g) + 3 Si*", "steps": [{"step": "SiH4(g) → SiH4*", "times": "4", "rev-vdW-DF2": [-0.42, 0.0, 5.2, 5.1, 5.1], "r²SCAN+rVV10": [-0.51, 0.0, 5.2, 5.1, 5.1], "optB88-vdW": [-0.37, 0.0, 5.2, 5.1, 5.1], "RPBE": [0.14, 0.14, 1.1, 1.6, 1.9]}, {"step": "SiH4* → SiH3* + H*", "times": "4", "rev-vdW-DF2": [-1.01, 0.09, 12.1, 12.3, 12.4], "r²SCAN+rVV10": [-1.13, 0.12, 11.8, 12.0, 12.2], "optB88-vdW": [-0.97, 0.05, 12.5, 12.6, 12.7], "RPBE": [-0.95, 0.05, 12.5, 12.6, 12.7], "bonds_at_the_saddle": "Si–H 1.60 Å", "log10_prefactor": 13.1}, {"step": "SiH3* → SiH2* + H*", "times": "4", "rev-vdW-DF2": [-0.09, 0.2, 11.1, 11.4, 11.6], "r²SCAN+rVV10": [-0.11, 0.19, 11.1, 11.4, 11.7], "optB88-vdW": [-0.14, 0.19, 11.1, 11.4, 11.7], "RPBE": [-0.1, 0.2, 11.0, 11.4, 11.6], "bonds_at_the_saddle": "Si–H 1.99 Å", "log10_prefactor": 13.1}, {"step": "SiH2* → SiH* + H*", "times": "4", "rev-vdW-DF2": [0.03, 0.46, 8.1, 8.9, 9.5], "r²SCAN+rVV10": [0.0, 0.49, 7.8, 8.7, 9.3], "optB88-vdW": [0.04, 0.52, 7.4, 8.3, 9.0], "RPBE": [-0.13, 0.36, 9.2, 9.8, 10.2], "bonds_at_the_saddle": "Si–H 1.71 Å", "log10_prefactor": 12.9}, {"step": "SiH* → Si* + H*", "times": "4", "rev-vdW-DF2": [-0.23, 0.35, 9.7, 10.3, 10.7], "r²SCAN+rVV10": [-0.21, 0.38, 9.4, 10.1, 10.5], "optB88-vdW": [-0.28, 0.38, 9.4, 10.1, 10.5], "RPBE": [-0.21, 0.4, 9.1, 9.8, 10.3], "bonds_at_the_saddle": "Si–H 1.58 Å", "log10_prefactor": 13.4}, {"step": "cyclo[CCHCHCHCH]* + H* → (Cp)*", "times": "3/2", "values": "as above"}, {"step": "(Cp)* + H* → CpH*", "times": "3/2", "values": "as above"}, {"step": "CpH* → CpH(g)", "times": "3/2", "values": "as above"}, {"step": "3 RhSi(s) + Si* → Rh3Si4(s)", "reaction_energy_eV": {"rev-vdW-DF2": 0.31, "r²SCAN+rVV10": 0.2, "optB88-vdW": 0.33, "RPBE": 0.3}}, {"step": "2 H* → H2*", "times": "13/2", "note": "Its top is the highest of several saddles.", "rev-vdW-DF2": [0.52, 0.73, 6.4, 7.7, 8.5], "r²SCAN+rVV10": [0.69, 0.84, 5.3, 6.7, 7.7], "optB88-vdW": [0.55, 0.88, 4.9, 6.4, 7.5], "RPBE": [0.46, 0.84, 5.3, 6.7, 7.7], "bonds_at_the_saddle": "H–H 1.30 Å", "log10_prefactor": 14.1}, {"step": "H2* → H2(g)", "times": "13/2", "rev-vdW-DF2": [0.05, 0.05, 11.7, 11.7, 11.6], "r²SCAN+rVV10": [0.05, 0.05, 11.7, 11.7, 11.6], "optB88-vdW": [0.07, 0.07, 11.6, 11.5, 11.5], "RPBE": [-0.01, 0.0, 12.4, 12.3, 12.1], "log10_prefactor": 12.2}]}]}, "competing_reactions": {"fastest_steps_of_each_reactant_and_ligand": {"RhCp(CO)2*": [{"step": "RhCp(CO)2* → RhCp(CO)* + CO*", "values": "as above"}, {"step": "RhCp(CO)2* → Rh(CO)2* + (Cp)*", "rev-vdW-DF2": [-0.95, 8.8, 9.3, 9.7], "r²SCAN+rVV10": [-0.96, 0.35, 8.7, 9.3, 9.7], "optB88-vdW": [-0.94, 0.35, 8.7, 9.3, 9.7], "RPBE": [-0.89, 0.56, 6.4, 7.4, 8.1], "bonds_at_the_saddle": "Rh–C 2.15 Å", "log10_prefactor": 12.3}, {"step": "RhCp(CO)2* + H* → Rh(CO)2* + CpH*", "note": "Its top isn't a converged saddle, but is held where a learned potential's was.", "rev-vdW-DF2": [-1.43, 2.3, 4.1, 5.3], "r²SCAN+rVV10": [-1.47, 1.06, 1.6, 3.4, 4.8], "optB88-vdW": [-1.36, 1.13, 0.7, 2.8, 4.2], "RPBE": [-1.25, 1.33, -1.3, 1.1, 2.8], "log10_prefactor": 12.7}, {"step": "RhCp(CO)2* → RhCp(CO)2(g)", "rev-vdW-DF2": [1.97, 1.97, -2.0, 1.5, 3.9], "r²SCAN+rVV10": [2.22, 2.22, -4.7, -0.7, 2.1], "optB88-vdW": [2.02, 2.02, -2.5, 1.1, 3.6], "RPBE": [0.45, 0.45, 13.0, 13.1, 13.1], "log10_prefactor": 18.8}], "SiH4*": [{"step": "SiH4* → SiH3* + H*", "values": "as above"}, {"step": "SiH4* → SiH4(g)", "rev-vdW-DF2": [0.42, 0.42, 11.1, 11.7, 12.1], "r²SCAN+rVV10": [0.51, 0.51, 10.1, 10.9, 11.5], "optB88-vdW": [0.37, 0.37, 11.6, 12.2, 12.5], "RPBE": [-0.14, 0.0, 13.0, 13.1, 13.1], "log10_prefactor": 15.4}], "(Cp)*": [{"step": "(Cp)* → cyclo[CCHCHCHCH]* + H*", "rev-vdW-DF2": [0.29, 1.19, 1.5, 3.4, 4.8], "r²SCAN+rVV10": [0.2, 1.31, 0.2, 2.4, 3.9], "optB88-vdW": [0.28, 1.27, 0.6, 2.8, 4.3], "RPBE": [0.39, 1.39, -0.6, 1.7, 3.4], "bonds_at_the_saddle": "C–H 1.78 Å", "log10_prefactor": 13.9}, {"step": "(Cp)* → CHCHCHCHCH*", "rev-vdW-DF2": [0.46, 1.84, -6.0, -2.7, -0.4], "r²SCAN+rVV10": [0.33, 1.9, -6.7, -3.3, -0.9], "optB88-vdW": [0.52, 1.81, -5.7, -2.5, -0.2], "RPBE": [0.79, 1.83, -5.9, -2.6, -0.4], "bonds_at_the_saddle": "C–C 2.73 Å", "log10_prefactor": 13.4}], "CO*": [{"step": "CO* → CO(g)", "values": "as above"}, {"step": "CO* → C* + O*", "rev-vdW-DF2": [1.58, 2.48, -13.8, -9.2, -6.0], "r²SCAN+rVV10": [1.52, 2.57, -14.7, -10.0, -6.7], "optB88-vdW": [1.5, 2.41, -13.0, -8.6, -5.5], "RPBE": [1.65, 2.48, -13.8, -9.2, -6.0], "bonds_at_the_saddle": "C–O 2.26 Å", "log10_prefactor": 12.6}]}, "the_precursor_alone": {"about": "One dose and purge of the precursor on the clean face at 400 °C, in rev-vdW-DF2's simulation.", "gases_given_off_less_taken_up_per_nm2": {"CO(g)": 14, "RhCp(CO)2(g)": -7.1, "CpH(g)": 2.8, "H2(g)": 0.78, "C2H2(g)": 0.0075}, "left_on_each_nm2": {"cyclo[CCHCHCHCH]*": 4.0}, "one_of_its_routes": "RhSi(s) + RhCp(CO)2(g) → Rh2Si(s) + 1/2 CpH(g) + 1/2 cyclo[CCHCHCHCH]* + 2 CO(g)", "steps": [{"step": "RhCp(CO)2(g) → RhCp(CO)2*", "values": "as above"}, {"step": "RhCp(CO)2* → RhCp(CO)* + CO*", "values": "as above"}, {"step": "RhCp(CO)* → Rh(Cp)* + CO*", "values": "as above"}, {"step": "Rh(Cp)* → Rh(cyclo[CCHCHCHCH])* + H*", "values": "as above"}, {"step": "Rh(cyclo[CCHCHCHCH])* → Rh* + cyclo[CCHCHCHCH]*", "values": "as above"}, {"step": "cyclo[CCHCHCHCH]* + H* → (Cp)*", "times": "1/2", "values": "as above"}, {"step": "(Cp)* + H* → CpH*", "times": "1/2", "values": "as above"}, {"step": "CpH* → CpH(g)", "times": "1/2", "values": "as above"}, {"step": "CO* → CO(g)", "times": "2", "values": "as above"}, {"step": "Rh* → Rh(s)", "values": "as above"}, {"step": "2 RhSi(s) → Rh2Si(s) + Si*", "times": "1/2", "reaction_energy_eV": {"rev-vdW-DF2": 0.71, "r²SCAN+rVV10": 0.86, "optB88-vdW": 0.68, "RPBE": 0.69}}, {"step": "3/4 Rh(s) + Si* → 1/4 Rh3Si4(s)", "times": "4/3", "values": "as above"}, {"step": "2/5 Rh3Si4(s) → 3/5 Rh2Si(s) + Si*", "times": "5/6", "reaction_energy_eV": {"rev-vdW-DF2": 0.3, "r²SCAN+rVV10": 0.43, "optB88-vdW": 0.28, "RPBE": 0.3}}]}, "by_thermodynamics": {"about": "Each reactant's most favourable overall reaction by itself or with the film, whatever its rate, among the calculated solids and this network's gases, by rev-vdW-DF2's free energy at 300 °C.", "RhCp(CO)2": {"reaction": "4 RhSi(s) + RhCp(CO)2(g) → Rh5Si3(s) + SiO2(s) + 23/4 C(s) + 5/4 CH4(g)", "electronic energy, and free energy at 200, 300 and 400 °C with each gas at 1 bar, in eV": {"rev-vdW-DF2": [-7.81, -7.38, -7.29, -7.2], "r²SCAN+rVV10": [-8.4, -7.97, -7.89, -7.79], "optB88-vdW": [-8.09, -7.65, -7.57, -7.48], "RPBE": [-5.85, -5.41, -5.33, -5.24]}, "agreement": "The functionals agree on the sign at 300 °C, where they differ by up to 2.56 eV, or 36% of its mean size."}, "SiH4": {"reaction": "3 RhSi(s) + SiH4(g) → Rh3Si4(s) + 2 H2(g)", "electronic energy, and free energy at 200, 300 and 400 °C with each gas at 1 bar, in eV": {"rev-vdW-DF2": [-0.26, -0.77, -0.87, -0.97], "r²SCAN+rVV10": [-0.26, -0.77, -0.87, -0.97], "optB88-vdW": [-0.15, -0.66, -0.75, -0.85], "RPBE": [-0.06, -0.58, -0.67, -0.77]}, "agreement": "The functionals agree on the sign at 300 °C, where they differ by up to 0.20 eV, or 25% of its mean size."}}, "decomposition_in_the_gas": {"method": "Single points in Gaussian bases in our DFT code, on PBE0-D3(BJ) structures, for the single steps that a search with the learned potential OrbMol-v2 found likeliest. Saddles have transition-state theory's rates, and bonds that break without one a ceiling, from rejoining at every collision. The rates are for 10 Pa of the vapour in 100 Pa of N2, and are forward ones alone, so less is lost where the products rejoin. Surfaces, chains and routes of several steps aren't counted, and can be far faster. Against 5 measured rates of silanes' and aluminium alkyls' eliminations at high pressure, the rates were off by a mean factor of 18.1 in ωB97M-V, 19.8 in PBE0-D3(BJ) and 86.0 in r²SCAN-D4. As free-energy barriers, in ωB97M-V, 8 differences between them of over 0.2 eV (0.68 on average) were 29% off, and 100% had the right sign. So ωB97M-V missed our pass mark (tenfold, with differences under 50% off and 85% right in sign). No transition metal's rate was checked, nor the slowing at low pressure. These rates aren't in the simulation.", "RhCp(CO)2": {"fastest_at_400_°C": "RhCp(CO)2 → RhCp(CO) + CO", "log10 of a ceiling on the calculated channels' forward rate per second at 200, 300 and 400 °C": {"ωB97M-V": [-5.1, -1.1, 1.8], "PBE0-D3(BJ)": [-8.3, -3.7, -0.5], "r²SCAN-D4": [-9.8, -5.0, -1.6], "ωB97M(2)": [-7.9, -3.4, -0.2], "CCSD(T)": [-7.0, -2.6, 0.5]}}, "SiH4": {"fastest_at_400_°C": "SiH4 → SiH2 + H2", "doubts": ["This molecule is one of the check's. At 837 °C and high pressure, ωB97M-V's rate for single molecules is 7.4 times too slow."], "log10 of the calculated channels' forward rate per second at 200, 300 and 400 °C": {"ωB97M-V": [-13.9, -9.4, -6.3], "PBE0-D3(BJ)": [-14.8, -10.2, -6.9], "r²SCAN-D4": [-15.2, -10.5, -7.2], "ωB97M(2)": [-14.9, -10.2, -7.0], "CCSD(T)": [-14.4, -9.8, -6.7]}}}}, "simulated_growth": {"about": "Simulated every 25 °C. Growth is the metal's atoms a nm² in the last cycle, and counts from 0.15. It's unlimited, as in chemical vapour deposition, if it's over 30 or if a dose of the precursor by itself still deposits over a quarter as much after 200 to 1,900 s of it, on the shared steps, which lack any traps or routes that this cycle's add. That deposit may then still be changing, by tenfold or more. What one reactant deposits otherwise is named at about that share, and etching is a net loss of the metal. Such rates assume an endless supply of gas. Self-limited growth needn't be saturated, since the cycle may clear the residues that stop a reactant by itself. A window is where growth is self-limited, the metal's share of the deposit is within 9 at.% of the film's, the precursor doesn't go on depositing with its residues, and no foreign solid is named. One is named only if it's favoured at the end of every dose (in unlimited growth, of the precursor's), among the elements and the incomplete set of compounds, nearly all binary, that were calculated. The face also has to hold over one atom a nm² of each of its foreign elements, even if only in whole ligands, so a solid may be favoured within a window too. Of several, the one that gains most for each of its atoms is named, though another may be more stable. Wherever growth passed those tests as self-limited, up to five cycles were also run with the precursor's dose 100 times as long, and likewise with that of any co-reactant with Al or Zn. The precursor's part of a deposit is its metal, and that co-reactant's is all the rest. Unless that part was then under 4.5 atoms a nm², or under 7.5 times the usual growth, whole runs followed with the dose 10 and 100 times as long, and one that swings gives its mean. A rise from one length to the next is steep if each usual dose's length adds over 0.15 atoms a nm², and over a quarter of the usual growth. Growth doesn't count as self-limited where that part passes 45 atoms a nm² (80 for the precursor on a metal, with a co-reactant of Si or B, or with one of Al or Zn where the precursor alone deposits under 0.15) with or after a steep rise, even if it then levels off. Where the hundredfold dose gave under 45, but over 13.5 and over 22.5 times the usual growth, a dose 1,000 times as long was run too, which counts only if its own rise is steep. All those runs start from the clean face, which a longer dose can poison sooner, so a rise can be missed. The amounts are given up to 400 °C, and not for the further runs. All four functionals put every checked deposition from a halide, a carbonyl or RuO4 too far uphill, by about half of its enthalpy's mean size, so a lack of growth, or etching, may be false even where they agree.", "doubt": "At 375 to 650 °C in rev-vdW-DF2; 575 to 650 °C in r²SCAN+rVV10; 375 to 650 °C in optB88-vdW; 525 to 650 °C in RPBE the deposit's ratio of Si to Rh is over an eighth off 1, so some or all of it is another silicide or the metal, though it counts as RhSi. The precursor's carbon has no sink in the model's main runs, so any that stays shuts the face, and limits the growth by assumption. A lack of deposition by the precursor alone, or a window's upper end, is therefore no sign that it's stable. In the other limit, if its carbon can also become graphite with no barrier, which may be too easy, the precursor alone first goes on depositing at 625 °C in rev-vdW-DF2. Only bare C atoms and chains become graphite, so any other fragments can jam the face, and delay that by over 100 K. In rev-vdW-DF2 at 400 °C more of the metal goes into Rh3Si4 than into RhSi. It counts as the film because the whole deposit is within 9 at.% of its composition. Whether rev-vdW-DF2 has a window rests on which adsorbates are assumed to crowd each other.", "rev-vdW-DF2": {"outcomes": {"50 to 225 °C": "no growth of RhSi", "250 to 300 °C": "self-limited growth, with solid SiC favoured", "325 to 350 °C": "self-limited growth, with solid C favoured", "375 to 650 °C": "self-limited growth"}, "°C": [100, 150, 200, 250, 300, 350, 400], "Rh in a cycle": [0, 0, 0, 0.17, 2.0, 4.6, 8.6], "Si in a cycle": [0, 0, 0, 0.22, 2.7, 6.1, 12], "Rh from the precursor alone, with no sink for its carbon": [0, 0.017, 0, 0.029, 0, 0, 0], "Rh from the precursor alone, if its residues can form solids, and its carbon graphite, with no barrier": [0, 0.017, 0, 0.029, 0, 0, 0], "atoms a nm² in a cycle with longer doses of RhCp(CO)2": {"275 °C": {"times as long": [1, 10, 100], "Rh": [0.73, 1.3, 5.7], "Si": [0.97, 1.8, 7.6]}}, "C left in broken ligands by its first dose": [11, 8.8, 0.46, 0.74, 6.2, 16, 22], "at_225_°C_where_the_cycles_give_no_growth": {"left_on_each_nm2": {"Si*": 15, "Rh(Cp)*": 2.1, "Rh(cyclo[CCHCHCHCH])*": 1.1}, "most_limiting_step": "Rh(Cp)* → Rh(cyclo[CCHCHCHCH])* + H*, in the dose and purge of SiH4. Its barrier on the bare face is 1.66 eV. Made ten times faster both ways, it raises the growth a few cycles later from 0.031 to 0.062, the most of 19 tried that pile up no residue. Over the last 20 of 200 more cycles the mean growth is 0.072 with that haste, and 0.031 without."}}, "r²SCAN+rVV10": {"outcomes": {"50 to 275 °C": "no growth of RhSi", "300 to 350 °C": "self-limited growth, with solid SiC favoured", "375 to 550 °C": "self-limited growth, with solid C favoured", "575 to 650 °C": "self-limited growth"}, "°C": [100, 150, 200, 250, 300, 350, 400], "Rh in a cycle": [0, 0, 0, 0.0056, 0.17, 1.4, 2.8], "Si in a cycle": [0, 0, 0, 0.0074, 0.23, 1.9, 3.7], "Rh from the precursor alone, with no sink for its carbon": [0, 0, 0, 0, 0.028, 0, 0], "Rh from the precursor alone, if its residues can form solids, and its carbon graphite, with no barrier": [0, 0, 0, 0, 0.028, 0, 0], "C left in broken ligands by its first dose": [4.9, 7.7, 6.3, 0.63, 0.64, 5.0, 16], "at_275_°C_where_the_cycles_give_no_growth": {"left_on_each_nm2": {"Si*": 15, "Rh(Cp)*": 2.4, "Rh(cyclo[CCHCHCHCH])*": 0.6, "cyclo[CCHCHCHCH]*": 0.18}, "most_limiting_step": "Rh(Cp)* → Rh(cyclo[CCHCHCHCH])* + H*, in the dose and purge of SiH4. Its barrier on the bare face is 1.82 eV. Made ten times faster both ways, it raises the growth a few cycles later from 0.038 to 0.11, the most of 15 tried that pile up no residue. Over the last 20 of 200 more cycles the mean growth is 0.12 with that haste, and 0.038 without."}}, "optB88-vdW": {"outcomes": {"50 to 225 °C": "no growth of RhSi", "250 °C": "no growth of RhSi, with solid SiC favoured", "275 to 325 °C": "self-limited growth, with solid SiC favoured", "350 °C": "self-limited growth, with solid C favoured", "375 to 650 °C": "self-limited growth"}, "°C": [100, 150, 200, 250, 300, 350, 400], "Rh in a cycle": [0, 0, 0, 0.11, 1.6, 3.9, 8.1], "Si in a cycle": [0, 0, 0, 0.15, 2.1, 5.2, 11], "Rh from the precursor alone, with no sink for its carbon": [0, 0, 0, 0.027, 0, 0, 0], "Rh from the precursor alone, if its residues can form solids, and its carbon graphite, with no barrier": [0, 0, 0, 0.027, 0, 0, 0], "C left in broken ligands by its first dose": [8.2, 1.4, 1.0, 1.0, 4.1, 14, 22], "at_250_°C_where_the_cycles_give_no_growth": {"left_on_each_nm2": {"Si*": 15, "Rh(Cp)*": 2.9, "Rh(cyclo[CCHCHCHCH])*": 0.14, "cyclo[CCHCHCHCH]*": 0.064}, "most_limiting_step": "Rh(Cp)* → Rh(cyclo[CCHCHCHCH])* + H*, in the dose and purge of SiH4. Its barrier on the bare face is 1.70 eV. Made ten times faster both ways, it raises the growth a few cycles later from 0.11 to 0.63, the most of 18 tried that pile up no residue. Over the last 20 of 200 more cycles the mean growth is 0.63 with that haste, and 0.11 without."}}, "RPBE": {"outcomes": {"50 to 200 °C": "no growth of RhSi", "225 to 300 °C": "no growth of RhSi, with solid SiC favoured", "325 to 450 °C": "no growth of RhSi, with solid C favoured", "475 to 500 °C": "self-limited growth, with solid C favoured", "525 to 625 °C": "self-limited growth", "650 °C": "growth; the deposit rises steeply with a longer dose of RhCp(CO)2, to several layers"}, "°C": [100, 150, 200, 250, 300, 350, 400], "Rh in a cycle": [0, 0, 0, 0, 0, 0.018, 0.024], "Si in a cycle": [0, 0, 0, 0, 0, 0.024, 0.032], "Rh from the precursor alone, with no sink for its carbon": [0, 0, 0, 0, 0, 0.0065, 0.018], "Rh from the precursor alone, if its residues can form solids, and its carbon graphite, with no barrier": [0, 0, 0, 0, 0, 0.0065, 0.018], "still_changing_in_the_last_cycle": "50 and 400 °C", "C left in broken ligands by its first dose": [0, 0, 0.0094, 0.018, 0.024, 0.038, 0.16], "at_400_°C_where_the_cycles_give_no_growth": {"left_on_each_nm2": {"Si*": 15, "CHCHCH*": 2.0, "cyclo[CCHCHCHCH]*": 0.091, "Rh(Cp)*": 0.09}, "most_limiting_step": "None was found within a few cycles, but making (Cp)* + H* → CpH* ten times faster both ways helps later. Over the last 20 of 200 more cycles the mean growth is 0.032 with that haste, and 0.013 without. No other step was followed so long."}}, "rev-vdW-DF2, if every adsorbate crowds every other": {"50 to 650 °C": "no growth of RhSi"}}, "one_simulated_cycle": {"about": "Cycle 15 of rev-vdW-DF2's simulation at 400 °C, on each nm². Only the largest amounts are given.", "doses": [{"dose": "RhCp(CO)2", "gases_given_off_less_taken_up": {"CO(g)": 17, "RhCp(CO)2(g)": -8.6, "CpH(g)": 3.0, "H2(g)": 0.71, "C2H2(g)": 0.0069}, "left_after_its_purge": {"Si*": 6.7, "cyclo[CCHCHCHCH]*": 4.5, "cyclo[CH(Si)CHCHCHCH]*": 1.3}, "change_in_solids": {"RhSi(s)": 12, "Rh3Si4(s)": -1.2}}, {"dose": "SiH4", "gases_given_off_less_taken_up": {"H2(g)": 18, "SiH4(g)": -12, "CpH(g)": 5.7}, "left_after_its_purge": {"Si*": 15, "cyclo[CCHCHCHCH]*": 0.09}, "change_in_solids": {"RhSi(s)": -12, "Rh3Si4(s)": 4.1}}]}, "simulated_window_up_to_400_°C": {"rev-vdW-DF2": "375 to 400 °C", "r²SCAN+rVV10": "none", "optB88-vdW": "375 to 400 °C", "RPBE": "none", "agreement": "The functionals disagree on whether there is one.", "rev-vdW-DF2, if every adsorbate crowds every other": "none", "what the precursor's own deposition leaves of each window if its carbon can also become graphite with no barrier": {"rev-vdW-DF2": "375 to 400 °C", "optB88-vdW": "375 to 400 °C"}, "caveat": "Within rev-vdW-DF2's window, a long dose of the precursor by itself favours solid C. It might go on decomposing on that solid, which the model can't show, so a real window may end far lower.", "solids_within_a_cycle": "At 400 °C rev-vdW-DF2 favours solid C after RhCp(CO)2, by 1.40 eV an atom. The model keeps such atoms on top, for another dose to remove, so a real film may be less pure, or that solid.", "self-limited growth, without the window's other conditions": {"rev-vdW-DF2": "250 to 400 °C", "r²SCAN+rVV10": "300 to 400 °C", "optB88-vdW": "275 to 400 °C", "RPBE": "none"}}}